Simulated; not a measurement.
{"formula": "Pt2TaGa", "space_group": "P4/mmm", "property": "Bader charges", "method": {"name": "r²SCAN, with Bader's analysis of the density", "program": "our DFT code", "known_error": "In our tests on over 100 crystals, our DFT code's and VASP's mean charges of an element differed by 0.01 e in the median, and by about 0.3 e at most, in perchlorates, where our DFT code's match a calculation with all the electrons."}, "notes": ["A Bader charge is not an oxidation state: in a salt it's usually smaller, and in an alloy it also counts how the atoms share the space.", "Our own script averages the atoms' charges, and gives any maximum of the density on a bond between two like atoms of a non-metal or metalloid to those atoms.", "Electrons between the atoms, as in an electride, count as an atom's unless the density has a maximum there.", "The values leave out spin–orbit coupling."], "values": {"mean_charges_e": {"Pt": -1.0, "Ta": 1.24, "Ga": 0.76}, "mean_basin_volumes_Å3": {"Pt": 18.7, "Ta": 13.4, "Ga": 11.0}}, "structure": {"cell": {"a": 2.87, "c": 7.503}, "sites": [["Pt", "2g", 0, 0, 0.2631], ["Ta", "1c", 0.5, 0.5, 0], ["Ga", "1d", 0.5, 0.5, 0.5]], "relaxed_in": "r²SCAN", "starting_structure": "a calculated one from the Alexandria database"}, "ground_state": {"method": "r²SCAN", "program": "our DFT code", "energy_above_hull_meV_per_atom": 141, "magnetic_order": "none"}, "run_times": {"this_property": ["Our DFT code, r²SCAN single point with Bader charges (4 atoms, 3,468 k-points): 34 s on 4 vCPUs (Intel Xeon)."]}}